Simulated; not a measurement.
{"step": "CH3* → CH2* + H*", "covered_by": "CH3*, 14 in the cell, or 8.8 a nm²", "face": "MnP-type RhSi(011)", "about": "Part of a network of reactions for the thermal atomic layer deposition of RhSi on itself. The slab was cut from the crystal at rev-vdW-DF2's lattice (a = 5.570, b = 3.107, c = 6.393 Å), and is 7.0 Å thick, with its lowest 50% of atoms held and Si outermost. In rev-vdW-DF2 it had the lowest surface energy of 38 endings of 9 low-index faces that aren't polar, each in its smallest cell, at chemical potentials midway between those of the film's equilibria with its two neighbouring solids. In rev-vdW-DF2's tests of this slab with Cl, CO and an adatom, a finer k-mesh than the energies' moved an energy of adsorption by up to 0.02 eV (1.2%), and more held layers by 0.05 eV (3.8%), where the percentages are of those energies' mean size. The film is taken to be this form of the crystal, though it may grow in another, or be amorphous.", "method": "Plane-wave PAW DFT in our DFT code. rev-vdW-DF2 made the structures and vibrations, from starts that learned potentials proposed, and r²SCAN+rVV10, optB88-vdW and RPBE are single points on those structures. optB88-vdW is close kin to rev-vdW-DF2, so their agreement shows little. RPBE has no dispersion, so it binds large fragments too weakly, to the slab and to each other. A star marks what is adsorbed. Energies are electronic, with no zero-point energy unless they say so. PET-MAD ran with D3 dispersion. The slab is Rh48Si48, with its lowest 48 atoms held, in a cell of 1.58 nm² by 22.5 Å, with a dipole correction. Its k-mesh is 2×2 shifted for structures and 2×2 shifted for energies, which are extrapolated from a Gaussian smearing of 0.2 eV. Each energy had a search for lower electronic states. rev-vdW-DF2's also tested for a magnet, and the other methods have spin only where it found one. In a bond or a structure the slab's atoms are marked (s) and the layer's (l), and z is from the slab's highest atom under the layer alone. Atoms count as bonded within 1.22 times the sum of their covalent radii plus 0.1 Å, and hollows of different stacking aren't told apart. Wavenumbers are with the slab held still, so by the reduced mass the stretch of a bond to one of its atoms is too low, by up to about half where that atom is much the lighter. The layer is held still too, so the stretch of a heavy atom's bond to one of its light atoms can be several times too low. The layer's copies are spectators, and whatever the equation names is added to them. Every structure has that same count, which stay whole on the slab but are arranged anew, and its energy is taken against the layer alone, as its own search arranged it, which needn't be the lowest way. What is added can squeeze the spectators into the rest of a small cell, which can cost more than on a wide face at this coverage. Only a metal atom that is added, bare or in a complex, may bond to spectators, and not if one of its ligands is their like. Any other bond to one counts as another species, and so as another step. Whether such a layer would form, or last at a process's temperature, isn't tested here. Each reactant and product is at its lowest found, in a cell of its own with the whole layer.", "the_layer_alone_in_rev-vdW-DF2": {"copies_by_their_bonds": {"C to 1 Si": 8, "C to 1 Rh": 4, "C to 2 Rh; H to 1 Rh": 1, "C to 2 Rh": 1}}, "search": "The learned potential PET-MAD began 18 scans and 40 guesses with the bonds half made, tried tops in 64 further arrangements of the spectators, and refined the lowest. DFT tried 3 of its lowest paths, and a lower one may exist. Moves between sites, of the spectators too, are taken to be faster than the step.", "known_errors": ["Against 15 barriers of small molecules on Ru, Rh, Ir and NiAl, derived from measurements (three are those of functionals that match molecular beams, one of them RPBE), the mean absolute error was 0.41 eV (46% of the mean size) in rev-vdW-DF2, 0.50 (55%) in r²SCAN+rVV10, 0.35 (39%) in optB88-vdW and 0.16 (18%) in RPBE. On average rev-vdW-DF2 put the 7 from the gas 0.56 eV (77%) too low, the 5 splittings on the surface 0.29 eV (31%) too low and the 3 recombinations 0.28 eV (22%) too high. In rev-vdW-DF2, 29 differences between them of over 0.2 eV (0.87 on average) were 58% off, and 86% had the right sign. So rev-vdW-DF2 missed our pass mark (0.2 eV and 25%, with differences under 50% off and 85% right in sign). RPBE met it. Trends between faces are barely tested. No measured case had a halogen, a precursor or a large ligand, or was on Mo or a silicide.", "That check is of clean faces. Among spectators only two values were checked, water's binding among O on Ru and CO's barrier to burning among O on Rh (with 0.44 of a layer, against the measured 0.5), and the mean absolute error was 0.18 eV (20% of the mean size) in rev-vdW-DF2, 0.33 (37%) in r²SCAN+rVV10, 0.18 (21%) in optB88-vdW and 0.27 (30%) in RPBE. These are too few for a pass.", "A lower arrangement may exist. A fragment that is no step's reactant has seldom had such a start.", "Of 161 random states and tops on covered faces, a search twice as long from another seed found one lower by over 0.1 eV for 29 (18%), by 1.12 eV at most, and only a higher one for 25. It found one for 1 of the 2 that had none.", "In 14 random cases with no spin in the narrower cells, VASP's r²SCAN+rVV10 gave the saddles' heights over their two ends within 0.008 eV of this program's on average (1.0% of their mean size), and 0.04 eV at worst."], "outcome": "The top is a saddle that was converged on DFT's forces, with a negative curvature along its mode. DFT relaxations from its two sides gave the structures before and after it. Those could stop at 0.05 eV/Å, so either may be a shelf and no true minimum.", "top_above_the_reactants_eV": {"covered": {"rev-vdW-DF2": 0.75, "r²SCAN+rVV10": 0.83, "optB88-vdW": 0.83, "RPBE": 0.75, "range": "0.08 eV, 10% of their mean size (0.08 eV without RPBE)"}, "clean": {"rev-vdW-DF2": 1.26, "r²SCAN+rVV10": 1.33, "optB88-vdW": 1.34, "RPBE": 1.49}}, "top_above_the_products_eV": {"covered": {"rev-vdW-DF2": 0.57, "r²SCAN+rVV10": 0.59, "optB88-vdW": 0.53, "RPBE": 0.46, "range": "0.13 eV, 24% of their mean size (0.06 eV without RPBE)"}, "clean": {"rev-vdW-DF2": 0.46, "r²SCAN+rVV10": 0.52, "optB88-vdW": 0.53, "RPBE": 0.51}}, "reaction_energy_eV": {"covered": {"rev-vdW-DF2": 0.19, "r²SCAN+rVV10": 0.24, "optB88-vdW": 0.31, "RPBE": 0.29, "range": "0.12 eV, 47% of their mean size (0.12 eV without RPBE)", "signs": "agree"}, "clean": {"rev-vdW-DF2": 0.8, "r²SCAN+rVV10": 0.81, "optB88-vdW": 0.81, "RPBE": 0.98}}, "rise_of_the_top_from_the_clean_face_eV": {"rev-vdW-DF2": 0.72, "r²SCAN+rVV10": 0.75, "optB88-vdW": 0.78, "RPBE": 1.08, "range": "0.36 eV, 43% of their mean size (0.06 eV without RPBE)", "signs": "agree"}, "rates": {"about": "By transition-state theory, at kT/h over the highest in free energy of the top and the two sides, with no tunnelling, diffusion or count of equivalent paths. Where two fragments meet, a constant is per site, and is to be multiplied by both coverages. The adsorbate's atoms vibrate harmonically on a rigid slab, with imaginary modes and those under 50 cm⁻¹ raised to that, which understates the entropy of what is loosely bound. They leave out the layer's own vibrations and the entropy of its arrangements.", "°C": [200, 300, 400], "forward": {"rev-vdW-DF2_zero_point_change_to_the_top_eV": -0.12, "rev-vdW-DF2_prefactor_over_the_top_at_300_°C_per_s": "6.1e+12", "log10_rate_constant_per_s": {"rev-vdW-DF2": [6.0, 7.2, 8.1], "r²SCAN+rVV10": [5.2, 6.5, 7.5], "optB88-vdW": [5.1, 6.5, 7.5], "RPBE": [6.0, 7.2, 8.1], "range": [0.9, 0.7, 0.6], "range_without_RPBE": [0.9, 0.7, 0.6]}}, "backward": {"rev-vdW-DF2_zero_point_change_to_the_top_eV": 0.01, "rev-vdW-DF2_prefactor_over_the_top_at_300_°C_per_s": "6.1e+12", "log10_rate_constant_per_s": {"rev-vdW-DF2": [6.7, 7.8, 8.5], "r²SCAN+rVV10": [6.4, 7.5, 8.3], "optB88-vdW": [7.1, 8.1, 8.8], "RPBE": [7.8, 8.7, 9.3], "range": [1.4, 1.2, 1.0], "range_without_RPBE": [0.7, 0.6, 0.5]}}}, "in_rev-vdW-DF2": {"apart": {"CH3*": "C to 1 Rh", "CH2*": "C to 2 Rh", "H*": "H to 1 Rh"}, "along_the_path": {"before": {"eV_against_the_top_on_the_structures_mesh": -0.76, "parting_C1–H2_Å": 1.12, "bonded": "C to 1 Rh"}, "top": {"eV_against_the_top_on_the_structures_mesh": 0.0, "parting_C1–H2_Å": 1.92, "bonded": "C to 2 Rh; H to 1 Rh"}, "after": {"eV_against_the_top_on_the_structures_mesh": -0.21, "parting_C1–H2_Å": 2.61, "bonded": "C to 2 Rh; H to 2 Rh and 1 Si"}}, "at_the_top": {"bonds_to_the_slab_Å": {"C1–Rh(s)": [2.07, 2.14], "H2–Rh(s)": [1.6]}, "own_bonds_Å": {"C1–H3": 1.09, "C1–H4": 1.09}, "bader_charge_e": -0.28, "bader_charges_e": {"C1": -0.25, "H2": -0.05, "H3": 0.01, "H4": 0.01}, "work_function_eV": {"the_layer_alone": 4.25, "with_it": 4.19}, "wavenumbers_cm-1": "367i 269 408 471 561 708 870 982 1385 1989 3034 3100", "to_the_nearest_spectators_Å": ["H3–H(l) 1.79", "H3–H(l) 1.81", "H4–H(l) 2.10"], "structure_Å": "C1 0.00 0.00 0.62; H2 0.96 -1.66 0.76; H3 -0.58 -0.49 1.40; H4 0.67 0.72 1.09; Rh(s) -0.99 0.63 -1.08; Rh(s) 1.00 -1.26 -0.79; H(l) -2.08 -0.51 2.38; H(l) -1.06 -2.23 1.27; H(l) 1.22 2.75 0.99"}}, "notes_on_the_results": {"doubts": ["The top is taken against the reactant's rearranged layer too."]}, "run_times": ["a search for a fragment's layers with the learned potential PET-MAD (176 atoms): 6,219 s on 16 vCPUs (AMD EPYC).", "anneals by molecular dynamics, and relaxations with a learned potential, and not DFT (152 atoms): 90 s on one shared H100.", "relaxations with a learned potential, and not DFT (152 atoms): 1 s on one shared H100.", "rev-vdW-DF2 relaxation of a slab in our DFT code, 5 runs (152 atoms): 171 to 192 s each on 16 vCPUs (AMD EPYC, Intel Xeon).", "rev-vdW-DF2 single point on a slab in our DFT code, with a search for lower electronic states, 5 runs (152 to 156 atoms): 75 to 978 s each on 16 vCPUs (AMD EPYC, Intel Xeon).", "a search for a fragment's poses with the learned potential PET-MAD (100 atoms): 172 s on 16 vCPUs (AMD EPYC).", "a search for a step's saddles with the learned potential PET-MAD, 2 runs (100 to 156 atoms): 1,159 to 2,765 s each on 16 vCPUs (AMD EPYC, Intel Xeon).", "a search for a fragment's poses among spectators with the learned potential PET-MAD (156 atoms): 576 s on 16 vCPUs (AMD EPYC).", "rev-vdW-DF2 search for a saddle and its ends in our DFT code, with the learned potential PET-MAD choosing the steps (156 atoms): 1,033 s on 16 vCPUs (AMD EPYC).", "r²SCAN+rVV10 single point on a slab in our DFT code, with a search for lower electronic states, 3 runs (152 to 156 atoms): 194 to 442 s each on 16 vCPUs (AMD EPYC, Intel Xeon).", "optB88-vdW single point on a slab in our DFT code, with a search for lower electronic states, 3 runs (152 to 156 atoms): 42 to 73 s each on 16 vCPUs (AMD EPYC, Intel Xeon).", "RPBE single point on a slab in our DFT code, with a search for lower electronic states, 3 runs (152 to 156 atoms): 30 to 92 s each on 16 vCPUs (AMD EPYC, Intel Xeon).", "rev-vdW-DF2 force constants of an adsorbate by finite differences in our DFT code (156 atoms): 639 s on 16 vCPUs (Intel Xeon)."]}